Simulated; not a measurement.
{"material": "amorphous SiO₂/largely crystalline HfO₂ with an oxide layer of 75% Sc and 25% Al", "family": "dipole layers between amorphous silica and largely crystalline hafnia", "design": {"dopant": "Sc", "codopant": "Al", "share": 25}, "added_cations_1e14_per_cm2": {"Al": 1.81, "Sc": 5.44}, "method": "Learned potentials made this structure. NEP89 quenched the two films, and PET-MAD relaxed them, and then, with every mass set to 25 u, melted the middle of the stack at 5000 K, held it at 3200 K for 4.5 ps, cooled it to 1400 K in 9 ps and then to 100 K, and relaxed it. r²SCAN at 500 eV (PAW, Γ point, dipole correction) then relaxed it for up to 12 steps, towards 0.12 eV/Å. Atoms tagged 0 stayed where the potentials put them, and those tagged 2 moved as one body. The undoped stacks' and crystalline oxides' values were calculated beforehand in the DFT code, with the same PAW files. A threshold shift is the vacuum step of a blank, which is the same stack with a layer of HfO₂, less this stack's.", "check_against_measurements": "This method missed its check: for six elements, differences between mean shifts were 0.32 V off, where 0.25 was allowed and predicting no change gives 0.44. That supports a large change's direction, and not its size. The other quantities are unchecked. Measured with Al alone, in other stacks: +40 mV for each 10¹⁴/cm² (Suarez-Segovia et al., IEEE Electron Device Letters), and +0.12 V for 0.56 nm of its oxide (Zheng et al., IEEE Transactions on Electron Devices, 2022). Measured with Sc alone, in other stacks: −0.05 V for a whole film of its oxide, with fixed charge taken out (Adachi et al., ECS Transactions 11(4), 157, 2007).", "limits": "There is no silicon channel, gate metal or fixed charge, and the layer was put at the interface by hand. The potentials have no explicit long-range electrostatics. PET-MAD's energies favour large dipoles more than r²SCAN's do, so it probably exaggerates differences between layers. The slab's free faces can set its gap. The melt's height is fixed by an assumed volume for each oxide, which the added thickness mostly repeats.", "note": "This is one small glass. Its step scatters from glass to glass by 0.6 to 1.2 V, depending on the layer, so only the mean of many is a prediction. A state's shares are as the DFT code divides it among the atoms, and another division would give other shares.", "zero_of_the_shifts": "The blank only adds HfO₂ to HfO₂, which should shift nothing, yet its vacuum step lies 0.26 ± 0.05 V from that of the stack with no layer, for an unknown cause. So the zero of these shifts is unsure by about that much, and those from the blank were mostly more negative than the measured ones. This layer's mean shift is negative from the blank and positive from the stack with no layer, so the calculation doesn't show which way it moves a threshold.", "threshold_shift_of_all_cells_V": {"mean": -0.063, "standard_error": 0.067, "cells": 127, "mean_from_the_stack_with_no_layer": 0.198}, "r2SCAN": {"vacuum_step_hafnia_less_silica_eV": -1.447, "slab_gap_eV": 4.305, "highest_filled_state_shares": {"Si": 0.01, "O": 0.95, "Hf": 0.03, "Sc": 0.01, "Al": 0.0}, "lowest_empty_state_shares": {"Si": 0.0, "O": 0.4, "Hf": 0.6, "Sc": 0.0, "Al": 0.0}, "threshold_shift_V": -0.385, "largest_force_left_eV_per_angstrom": 0.118, "dopants": {"Al": {"effective_coordination_number": 4.55, "oxygen_bond_angstrom": 1.825, "share_of_its_oxygens_on_Si": 0.25, "share_of_its_oxygens_on_Hf": 0.5}, "Sc": {"effective_coordination_number": 4.68, "oxygen_bond_angstrom": 2.069, "share_of_its_oxygens_on_Si": 0.62, "share_of_its_oxygens_on_Hf": 0.33}}, "Si_O_Si_bridges": 40, "oxygens_on_one_Si": 16, "O_O_bonds": 0}, "structure_from_the_learned_potentials": {"cell_angstrom": [10.5, 10.5, 29.0], "elements": "Si O O O O Si O Si O O O O O O O O Si O O O O Si Si O Si Si Si Si O O O O O O O O O Si O O O Si Si O O O Si O Si Si Si Si O O Si O O O O O O O Si Si O O Si Si O Si O O Hf O O O Hf O O Hf O Hf Hf Hf O O O Hf Hf Hf O O O O O O O O O O O Hf O Hf Hf O O O Hf Hf O Hf O Hf O O O O O Hf Hf O O O O O Hf O O O O Hf Hf O Hf O O O O O O O Hf Hf O O O Sc O Sc O Sc O O O Al Sc O Al O Sc O Sc O", "tags": "11111001100110100000000001110111011111111100100110011011011010110000000121211111112121121212121212212222112111111121222221222111221221112222122211111111111111111111", "positions_angstrom": [[2.957, 8.575, 13.623], [4.315, 3.76, 10.385], [7.682, 0.111, 12.293], [1.717, 8.681, 14.657], [4.245, 0.106, 10.634], [8.188, 0.898, 7.019], [1.486, 5.811, 5.37], [2.79, 0.248, 11.321], [8.085, 5.673, 12.426], [5.612, 6.841, 7.366], [10.018, 4.666, 8.629], [6.831, 3.298, 10.57], [5.86, 6.547, 14.051], [2.063, 1.444, 7.99], [8.784, 9.013, 10.601], [3.98, 1.221, 6.041], [5.26, 0.381, 6.612], [0.76, 6.857, 7.685], [5.217, 0.581, 8.213], [10.128, 4.132, 6.123], [8.543, 2.496, 7.346], [6.962, 6.324, 8.165], [1.515, 7.2, 6.279], [6.756, 0.891, 6.207], [4.861, 9.972, 9.321], [1.461, 4.781, 11.354], [9.327, 4.672, 12.684], [8.221, 9.07, 12.144], [9.312, 0.175, 6.045], [2.814, 1.791, 11.795], [5.6, 5.508, 11.833], [2.818, 4.392, 12.324], [3.102, 7.544, 6.493], [3.119, 7.103, 13.031], [4.408, 8.96, 14.361], [1.061, 3.31, 10.847], [6.285, 9.427, 9.892], [10.198, 1.088, 16.569], [1.724, 10.448, 10.152], [10.278, 1.522, 9.674], [6.293, 5.547, 9.396], [4.854, 10.106, 15.499], [1.259, 4.335, 6.083], [4.125, 8.691, 8.628], [1.619, 5.667, 9.992], [7.865, 5.227, 7.3], [2.407, 1.551, 6.36], [7.021, 7.974, 12.239], [6.685, 6.453, 12.66], [0.943, 5.465, 8.506], [9.067, 4.085, 7.378], [7.772, 9.152, 9.33], [6.26, 9.413, 16.063], [0.387, 9.993, 7.909], [10.35, 2.28, 11.154], [9.365, 4.416, 14.24], [1.448, 0.438, 5.664], [10.406, 1.232, 12.375], [5.078, 2.695, 12.669], [7.754, 7.709, 8.598], [9.155, 3.313, 11.714], [8.077, 10.421, 8.364], [5.796, 4.499, 10.504], [3.777, 3.079, 11.782], [0.643, 8.482, 5.726], [5.111, 9.277, 6.288], [0.287, 9.986, 6.286], [4.492, 8.036, 7.171], [2.027, 2.975, 5.626], [0.948, 0.635, 8.91], [1.867, 4.512, 7.586], [0.257, 5.373, 12.248], [8.442, 9.687, 22.092], [6.644, 2.894, 16.366], [4.562, 9.68, 23.578], [5.988, 7.792, 17.926], [10.128, 0.967, 19.539], [3.43, 1.091, 18.267], [8.69, 9.778, 19.763], [1.885, 6.466, 17.125], [6.04, 6.23, 19.83], [4.626, 7.76, 19.544], [0.608, 0.926, 23.188], [2.379, 9.703, 18.082], [7.327, 0.938, 21.808], [8.803, 6.17, 19.912], [0.736, 2.762, 19.461], [5.859, 0.933, 23.202], [7.373, 6.201, 18.304], [3.2, 6.171, 22.097], [8.607, 7.922, 17.879], [1.753, 9.673, 23.616], [3.53, 6.042, 20.012], [4.562, 6.175, 23.579], [0.727, 6.326, 19.05], [1.754, 6.171, 23.616], [5.926, 2.549, 19.793], [7.007, 6.187, 23.63], [1.757, 2.672, 23.615], [0.351, 6.379, 15.807], [4.612, 4.431, 21.614], [0.61, 7.924, 23.193], [4.608, 0.928, 21.616], [0.609, 4.424, 23.192], [2.42, 2.82, 18.244], [9.839, 10.354, 15.59], [4.565, 2.683, 23.571], [0.806, 8.406, 17.385], [7.382, 2.561, 18.272], [10.108, 8.06, 19.278], [6.484, 4.366, 18.342], [4.935, 0.794, 19.559], [4.049, 4.056, 17.722], [10.2, 4.6, 19.407], [9.855, 0.938, 21.605], [3.349, 2.957, 20.001], [9.859, 7.932, 21.609], [4.612, 7.923, 21.62], [9.812, 9.687, 23.563], [5.858, 4.433, 23.204], [8.445, 6.187, 22.097], [8.985, 4.52, 17.792], [7.33, 7.935, 21.812], [7.008, 2.684, 23.624], [7.004, 9.684, 23.621], [1.299, 4.407, 17.404], [4.88, 4.439, 19.618], [9.01, 1.119, 17.748], [2.081, 0.923, 21.8], [9.813, 6.181, 23.57], [6.443, 5.855, 16.461], [8.443, 2.688, 22.093], [3.198, 9.674, 22.099], [3.455, 9.625, 19.918], [7.171, 9.473, 18.103], [0.76, 9.762, 19.577], [9.856, 4.435, 21.608], [2.085, 7.922, 21.807], [7.33, 4.44, 21.813], [2.081, 4.423, 21.802], [8.715, 2.634, 19.912], [9.815, 2.683, 23.565], [5.861, 7.931, 23.206], [3.198, 2.675, 22.094], [9.257, 9.003, 13.41], [3.175, 7.776, 18.117], [7.463, 2.125, 13.851], [10.47, 8.364, 15.225], [5.956, 9.499, 19.702], [9.092, 0.742, 13.758], [3.702, 9.803, 16.584], [4.029, 5.55, 13.85], [10.232, 2.406, 15.702], [4.88, 3.985, 14.946], [2.648, 9.722, 12.516], [5.915, 2.506, 14.713], [5.334, 7.417, 15.886], [1.022, 0.954, 17.546], [5.524, 4.307, 16.584], [4.979, 1.063, 14.939], [10.094, 4.426, 16.008], [3.532, 6.342, 15.792], [6.87, 1.964, 11.975], [6.385, 0.82, 18.056]]}, "structure_after_r2SCAN": {"cell_angstrom": [10.5, 10.5, 29.0], "elements": "Si O O O O Si O Si O O O O O O O O Si O O O O Si Si O Si Si Si Si O O O O O O O O O Si O O O Si Si O O O Si O Si Si Si Si O O Si O O O O O O O Si Si O O Si Si O Si O O Hf O O O Hf O O Hf O Hf Hf Hf O O O Hf Hf Hf O O O O O O O O O O O Hf O Hf Hf O O O Hf Hf O Hf O Hf O O O O O Hf Hf O O O O O Hf O O O O Hf Hf O Hf O O O O O O O Hf Hf O O O Sc O Sc O Sc O O O Al Sc O Al O Sc O Sc O", "tags": "11111001100110100000000001110111011111111100100110011011011010110000000121211111112121121212121212212222112111111121222221222111221221112222122211111111111111111111", "positions_angstrom": [[2.915, 8.629, 13.591], [4.253, 3.779, 10.334], [7.662, 0.094, 12.235], [1.731, 8.737, 14.688], [4.246, 0.116, 10.639], [8.188, 0.898, 7.019], [1.486, 5.811, 5.37], [2.774, 0.273, 11.3], [8.011, 5.695, 12.242], [5.612, 6.841, 7.366], [10.018, 4.666, 8.629], [6.751, 3.263, 10.511], [5.811, 6.602, 13.942], [2.063, 1.444, 7.99], [8.802, 9.015, 10.566], [3.98, 1.221, 6.041], [5.26, 0.381, 6.612], [0.76, 6.857, 7.685], [5.217, 0.581, 8.213], [10.128, 4.132, 6.123], [8.543, 2.496, 7.346], [6.962, 6.324, 8.165], [1.515, 7.2, 6.279], [6.756, 0.891, 6.207], [4.861, 9.972, 9.321], [1.411, 4.803, 11.329], [9.235, 4.694, 12.572], [8.21, 9.06, 12.093], [9.312, 0.175, 6.045], [2.768, 1.821, 11.741], [5.522, 5.508, 11.776], [2.767, 4.416, 12.289], [3.102, 7.544, 6.493], [3.051, 7.179, 12.945], [4.39, 9.016, 14.274], [1.028, 3.337, 10.802], [6.288, 9.437, 9.884], [10.146, 1.162, 16.412], [1.725, 10.436, 10.133], [10.273, 1.532, 9.635], [6.292, 5.548, 9.389], [4.901, 10.146, 15.406], [1.259, 4.335, 6.083], [4.125, 8.691, 8.628], [1.609, 5.696, 9.984], [7.865, 5.227, 7.3], [2.407, 1.551, 6.36], [6.982, 7.996, 12.145], [6.627, 6.478, 12.555], [0.943, 5.465, 8.506], [9.067, 4.085, 7.378], [7.772, 9.151, 9.318], [6.346, 9.469, 15.868], [0.387, 9.993, 7.909], [10.312, 2.311, 11.1], [9.172, 4.467, 14.131], [1.448, 0.438, 5.664], [10.359, 1.273, 12.323], [5.019, 2.706, 12.613], [7.754, 7.709, 8.598], [9.112, 3.345, 11.603], [8.077, 10.421, 8.364], [5.745, 4.492, 10.46], [3.72, 3.111, 11.734], [0.643, 8.482, 5.726], [5.111, 9.277, 6.288], [0.287, 9.986, 6.286], [4.492, 8.036, 7.171], [2.027, 2.975, 5.626], [0.948, 0.635, 8.91], [1.867, 4.512, 7.586], [0.197, 5.383, 12.214], [8.359, 9.744, 21.916], [6.572, 2.952, 16.209], [4.478, 9.737, 23.403], [5.903, 7.861, 17.763], [10.07, 1.027, 19.379], [3.351, 1.15, 18.075], [8.62, 9.843, 19.577], [1.799, 6.509, 16.968], [5.951, 6.295, 19.663], [4.54, 7.821, 19.373], [0.524, 0.983, 23.013], [2.323, 9.752, 17.913], [7.244, 0.995, 21.633], [8.713, 6.211, 19.753], [0.663, 2.817, 19.284], [5.776, 0.99, 23.027], [7.292, 6.258, 18.152], [3.116, 6.228, 21.922], [8.533, 7.965, 17.716], [1.669, 9.73, 23.441], [3.448, 6.091, 19.84], [4.478, 6.232, 23.404], [0.63, 6.373, 18.891], [1.671, 6.228, 23.441], [5.84, 2.599, 19.623], [6.924, 6.244, 23.455], [1.673, 2.729, 23.44], [0.263, 6.427, 15.656], [4.528, 4.488, 21.439], [0.526, 7.981, 23.018], [4.524, 0.985, 21.441], [0.525, 4.48, 23.017], [2.348, 2.875, 18.068], [9.756, 10.411, 15.472], [4.481, 2.74, 23.396], [0.706, 8.461, 17.242], [7.306, 2.622, 18.116], [10.043, 8.123, 19.101], [6.41, 4.422, 18.197], [4.862, 0.844, 19.374], [3.979, 4.107, 17.548], [10.104, 4.643, 19.254], [9.771, 0.995, 21.43], [3.258, 3.013, 19.824], [9.776, 7.989, 21.434], [4.528, 7.98, 21.444], [9.728, 9.744, 23.388], [5.775, 4.49, 23.029], [8.362, 6.244, 21.922], [8.906, 4.565, 17.632], [7.246, 7.992, 21.636], [6.924, 2.741, 23.449], [6.921, 9.742, 23.446], [1.228, 4.47, 17.227], [4.796, 4.497, 19.447], [8.974, 1.239, 17.591], [1.998, 0.98, 21.625], [9.73, 6.238, 23.395], [6.374, 5.906, 16.323], [8.36, 2.745, 21.918], [3.114, 9.731, 21.924], [3.377, 9.694, 19.742], [7.105, 9.522, 17.953], [0.696, 9.824, 19.418], [9.773, 4.492, 21.433], [2.002, 7.979, 21.632], [7.246, 4.497, 21.638], [1.998, 4.48, 21.627], [8.64, 2.707, 19.755], [9.732, 2.74, 23.39], [5.777, 7.988, 23.031], [3.114, 2.732, 21.919], [9.24, 8.976, 13.349], [3.036, 7.812, 18.002], [7.377, 2.136, 13.72], [10.414, 8.419, 15.12], [5.88, 9.553, 19.549], [9.018, 0.798, 13.681], [3.88, 9.738, 16.595], [3.975, 5.623, 13.745], [10.193, 2.461, 15.519], [4.807, 4.044, 14.804], [2.588, 9.796, 12.519], [5.826, 2.563, 14.558], [5.272, 7.484, 15.768], [0.974, 1.0, 17.363], [5.464, 4.362, 16.432], [4.902, 1.114, 14.858], [10.006, 4.484, 15.857], [3.473, 6.402, 15.668], [6.753, 1.887, 11.871], [6.328, 0.867, 17.894]]}, "run_times": ["melt and quench of 2 cells with the learned potential PET-MAD, 64 runs (164 atoms): 2,057 to 5,938 s each on 4 vCPUs (AMD EPYC, Intel Xeon).", "r²SCAN relaxation, 128 runs (164 atoms): 103 to 852 s each on 16 vCPUs (AMD EPYC, Intel Xeon).", "HSE06 single point, 4 runs (164 atoms): 403 to 654 s each on 16 vCPUs (AMD EPYC)."]}